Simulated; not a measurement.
{"formula": "Na2BSO4F3", "space_group": "P-1", "property": "infrared spectrum", "method": {"name": "r²SCAN, from the harmonic vibrations at Γ and the Born charges", "program": "dft", "known_error": "In our tests of r²SCAN on 200 measured infrared and Raman lines of 41 crystals, half of the frequencies were within 1.6% and nine in ten within 7%, soft ones worst, but no intensity was compared with a measurement."}, "notes": ["By symmetry, the optical modes are 33Ag, seen in Raman spectra alone; and 30Au, seen in infrared spectra alone.", "Only a few kinds of bond are examined in naming a mode's motion, so it may also stretch others.", "The lines are at their harmonic, transverse frequencies. Stability away from Γ wasn't calculated. Intensities are areas, averaged over directions and for a mole of the formula as it's written. A relative one has the largest as 100, and is null where symmetry forbids the line. Only the main shares of the kinetic energy are given.", "The remaining notes are on the crystal's structure and ground state.", "The gap in r²SCAN is typically 20 to 30% too narrow, by our tests."], "caution": "Some of these results are doubtful; see the notes after them.", "values": {"infrared_active_lines": 30, "strongest_line_cm-1": 925, "its_intensity_km_per_mol": 758, "total_intensity_km_per_mol": 4755, "highest_polar_longitudinal_frequency_cm-1": 1291, "lines": [{"frequency_cm-1": 60, "symmetry": "Au", "relative_intensity": 0, "raman_active": false, "kinetic_energy": "Na 35%, O 32%, F 25%"}, {"frequency_cm-1": 67, "symmetry": "Ag", "relative_intensity": null, "raman_active": true, "kinetic_energy": "F 40%, Na 34%, O 17%"}, {"frequency_cm-1": 80, "symmetry": "Ag", "relative_intensity": null, "raman_active": true, "kinetic_energy": "Na 43%, F 42%"}, {"frequency_cm-1": 89, "symmetry": "Ag", "relative_intensity": null, "raman_active": true, "kinetic_energy": "F 44%, O 29%, Na 15%"}, {"frequency_cm-1": 96, "symmetry": "Ag", "relative_intensity": null, "raman_active": true, "kinetic_energy": "O 39%, F 24%, Na 21%"}, {"frequency_cm-1": 99, "symmetry": "Au", "relative_intensity": 2, "raman_active": false, "kinetic_energy": "F 69%, Na 25%"}, {"frequency_cm-1": 103, "symmetry": "Au", "relative_intensity": 2, "raman_active": false, "kinetic_energy": "O 45%, Na 25%, F 23%", "motion": "turns BSO₄F₃ groups"}, {"frequency_cm-1": 109, "symmetry": "Ag", "relative_intensity": null, "raman_active": true, "kinetic_energy": "F 50%, O 31%"}, {"frequency_cm-1": 114, "symmetry": "Ag", "relative_intensity": null, "raman_active": true, "kinetic_energy": "O 58%, F 21%"}, {"frequency_cm-1": 119, "symmetry": "Ag", "relative_intensity": null, "raman_active": true, "kinetic_energy": "Na 34%, O 33%, S 18%", "motion": "shifts BSO₄F₃ groups"}, {"frequency_cm-1": 126, "symmetry": "Au", "relative_intensity": 5, "raman_active": false, "kinetic_energy": "O 44%, F 26%, Na 21%", "motion": "turns BSO₄F₃ groups"}, {"frequency_cm-1": 128, "symmetry": "Au", "relative_intensity": 4, "raman_active": false, "kinetic_energy": "Na 42%, F 38%, O 15%"}, {"frequency_cm-1": 131, "symmetry": "Ag", "relative_intensity": null, "raman_active": true, "kinetic_energy": "O 42%, Na 35%, F 17%"}, {"frequency_cm-1": 148, "symmetry": "Ag", "relative_intensity": null, "raman_active": true, "kinetic_energy": "F 38%, Na 33%, O 24%"}, {"frequency_cm-1": 164, "symmetry": "Au", "relative_intensity": 3, "raman_active": false, "kinetic_energy": "O 38%, Na 34%, F 25%", "motion": "bends BSO₄F₃ groups"}, {"frequency_cm-1": 166, "symmetry": "Ag", "relative_intensity": null, "raman_active": true, "kinetic_energy": "O 52%, Na 29%, F 16%", "motion": "bends BSO₄F₃ groups"}, {"frequency_cm-1": 177, "symmetry": "Au", "relative_intensity": 2, "raman_active": false, "kinetic_energy": "O 44%, F 36%, Na 17%", "motion": "bends BSO₄F₃ groups"}, {"frequency_cm-1": 181, "symmetry": "Au", "relative_intensity": 9, "raman_active": false, "kinetic_energy": "Na 55%, O 22%, F 20%"}, {"frequency_cm-1": 189, "symmetry": "Ag", "relative_intensity": null, "raman_active": true, "kinetic_energy": "Na 54%, F 24%, O 20%"}, {"frequency_cm-1": 197, "symmetry": "Au", "relative_intensity": 19, "raman_active": false, "kinetic_energy": "Na 74%"}, {"frequency_cm-1": 204, "symmetry": "Ag", "relative_intensity": null, "raman_active": true, "kinetic_energy": "Na 68%, F 23%"}, {"frequency_cm-1": 211, "symmetry": "Ag", "relative_intensity": null, "raman_active": true, "kinetic_energy": "Na 70%"}, {"frequency_cm-1": 213, "symmetry": "Au", "relative_intensity": 0, "raman_active": false, "kinetic_energy": "Na 71%"}, {"frequency_cm-1": 221, "symmetry": "Au", "relative_intensity": 7, "raman_active": false, "kinetic_energy": "Na 68%"}, {"frequency_cm-1": 234, "symmetry": "Ag", "relative_intensity": null, "raman_active": true, "kinetic_energy": "Na 68%, F 16%"}, {"frequency_cm-1": 246, "symmetry": "Au", "relative_intensity": 10, "raman_active": false, "kinetic_energy": "Na 58%, O 28%"}, {"frequency_cm-1": 251, "symmetry": "Ag", "relative_intensity": null, "raman_active": true, "kinetic_energy": "Na 68%, O 21%"}, {"frequency_cm-1": 312, "symmetry": "Ag", "relative_intensity": null, "raman_active": true, "kinetic_energy": "F 66%, O 27%", "motion": "bends BSO₄F₃ groups"}, {"frequency_cm-1": 318, "symmetry": "Au", "relative_intensity": 0, "raman_active": false, "kinetic_energy": "F 62%, O 29%", "motion": "bends BSO₄F₃ groups"}, {"frequency_cm-1": 322, "symmetry": "Au", "relative_intensity": 0, "raman_active": false, "kinetic_energy": "F 74%, O 17%", "motion": "bends BSO₄F₃ groups"}, {"frequency_cm-1": 334, "symmetry": "Ag", "relative_intensity": null, "raman_active": true, "kinetic_energy": "F 74%, O 20%", "motion": "bends BSO₄F₃ groups"}, {"frequency_cm-1": 350, "symmetry": "Ag", "relative_intensity": null, "raman_active": true, "kinetic_energy": "O 58%, F 32%", "motion": "bends BSO₄F₃ groups"}, {"frequency_cm-1": 357, "symmetry": "Au", "relative_intensity": 0, "raman_active": false, "kinetic_energy": "O 62%, F 29%", "motion": "bends BSO₄F₃ groups"}, {"frequency_cm-1": 433, "symmetry": "Ag", "relative_intensity": null, "raman_active": true, "kinetic_energy": "O 65%, F 32%", "motion": "bends BSO₄F₃ groups"}, {"frequency_cm-1": 441, "symmetry": "Au", "relative_intensity": 0, "raman_active": false, "kinetic_energy": "O 62%, F 35%", "motion": "bends BSO₄F₃ groups"}, {"frequency_cm-1": 464, "symmetry": "Ag", "relative_intensity": null, "raman_active": true, "kinetic_energy": "F 67%, O 26%", "motion": "bends BSO₄F₃ groups"}, {"frequency_cm-1": 468, "symmetry": "Au", "relative_intensity": 1, "raman_active": false, "kinetic_energy": "F 70%, O 22%", "motion": "bends BSO₄F₃ groups"}, {"frequency_cm-1": 511, "symmetry": "Ag", "relative_intensity": null, "raman_active": true, "kinetic_energy": "F 56%, O 34%", "motion": "bends BSO₄F₃ groups"}, {"frequency_cm-1": 517, "symmetry": "Au", "relative_intensity": 0, "raman_active": false, "kinetic_energy": "F 55%, O 37%", "motion": "bends BSO₄F₃ groups"}, {"frequency_cm-1": 528, "symmetry": "Ag", "relative_intensity": null, "raman_active": true, "kinetic_energy": "O 64%, F 25%", "motion": "bends BSO₄F₃ groups"}, {"frequency_cm-1": 530, "symmetry": "Au", "relative_intensity": 4, "raman_active": false, "kinetic_energy": "O 67%, F 22%", "motion": "bends BSO₄F₃ groups"}, {"frequency_cm-1": 589, "symmetry": "Au", "relative_intensity": 8, "raman_active": false, "kinetic_energy": "O 74%, S 19%", "motion": "bends BSO₄F₃ groups"}, {"frequency_cm-1": 597, "symmetry": "Au", "relative_intensity": 35, "raman_active": false, "kinetic_energy": "O 49%, S 22%, F 18%", "motion": "bends BSO₄F₃ groups"}, {"frequency_cm-1": 598, "symmetry": "Ag", "relative_intensity": null, "raman_active": true, "kinetic_energy": "O 74%, S 17%", "motion": "bends BSO₄F₃ groups"}, {"frequency_cm-1": 614, "symmetry": "Ag", "relative_intensity": null, "raman_active": true, "kinetic_energy": "O 45%, F 26%, S 16%", "motion": "bends BSO₄F₃ groups"}, {"frequency_cm-1": 644, "symmetry": "Au", "relative_intensity": 2, "raman_active": false, "kinetic_energy": "O 60%, F 22%", "motion": "bends BSO₄F₃ groups"}, {"frequency_cm-1": 644, "symmetry": "Ag", "relative_intensity": null, "raman_active": true, "kinetic_energy": "O 64%, F 18%, S 16%", "motion": "bends BSO₄F₃ groups"}, {"frequency_cm-1": 728, "symmetry": "Au", "relative_intensity": 13, "raman_active": false, "kinetic_energy": "F 55%, O 30%"}, {"frequency_cm-1": 733, "symmetry": "Ag", "relative_intensity": null, "raman_active": true, "kinetic_energy": "F 55%, O 30%, S 15%"}, {"frequency_cm-1": 925, "symmetry": "Au", "relative_intensity": 100, "raman_active": false, "kinetic_energy": "B 57%, O 33%"}, {"frequency_cm-1": 926, "symmetry": "Ag", "relative_intensity": null, "raman_active": true, "kinetic_energy": "B 57%, O 33%"}, {"frequency_cm-1": 973, "symmetry": "Au", "relative_intensity": 64, "raman_active": false, "kinetic_energy": "O 80%", "motion": "stretches S–O"}, {"frequency_cm-1": 977, "symmetry": "Ag", "relative_intensity": null, "raman_active": true, "kinetic_energy": "O 77%", "motion": "stretches S–O"}, {"frequency_cm-1": 1032, "symmetry": "Ag", "relative_intensity": null, "raman_active": true, "kinetic_energy": "B 69%, F 17%", "motion": "stretches B–F antisymmetrically"}, {"frequency_cm-1": 1039, "symmetry": "Au", "relative_intensity": 88, "raman_active": false, "kinetic_energy": "B 78%, F 20%", "motion": "stretches B–F antisymmetrically"}, {"frequency_cm-1": 1085, "symmetry": "Au", "relative_intensity": 40, "raman_active": false, "kinetic_energy": "O 61%, B 19%, S 17%", "motion": "stretches S–O symmetrically"}, {"frequency_cm-1": 1103, "symmetry": "Ag", "relative_intensity": null, "raman_active": true, "kinetic_energy": "O 54%, B 21%, S 20%", "motion": "stretches S–O symmetrically"}, {"frequency_cm-1": 1122, "symmetry": "Au", "relative_intensity": 58, "raman_active": false, "kinetic_energy": "B 76%, F 20%", "motion": "stretches B–F antisymmetrically"}, {"frequency_cm-1": 1125, "symmetry": "Ag", "relative_intensity": null, "raman_active": true, "kinetic_energy": "B 75%, F 19%", "motion": "stretches B–F antisymmetrically"}, {"frequency_cm-1": 1187, "symmetry": "Au", "relative_intensity": 74, "raman_active": false, "kinetic_energy": "O 55%, S 45%", "motion": "stretches S–O antisymmetrically"}, {"frequency_cm-1": 1200, "symmetry": "Ag", "relative_intensity": null, "raman_active": true, "kinetic_energy": "O 54%, S 42%", "motion": "stretches S–O antisymmetrically"}, {"frequency_cm-1": 1233, "symmetry": "Au", "relative_intensity": 75, "raman_active": false, "kinetic_energy": "O 54%, S 45%", "motion": "stretches S–O antisymmetrically"}, {"frequency_cm-1": 1243, "symmetry": "Ag", "relative_intensity": null, "raman_active": true, "kinetic_energy": "O 54%, S 44%", "motion": "stretches S–O antisymmetrically"}]}, "structure": {"cell": {"a": 6.567, "b": 6.574, "c": 6.594, "alpha": 83.92, "beta": 66.82, "gamma": 83.27}, "sites": [["Na", "2i", 0.2386, 0.4155, 0.2644], ["Na", "2i", 0.2263, 0.8488, 0.8895], ["B", "2i", 0.3395, 0.8848, 0.3562], ["S", "2i", 0.269, 0.354, 0.775], ["O", "2i", 0.1487, 0.2022, 0.9467], ["O", "2i", 0.1437, 0.4504, 0.6462], ["O", "2i", 0.3501, 0.5031, 0.8702], ["O", "2i", 0.4745, 0.2391, 0.6042], ["F", "2i", 0.1778, 0.9196, 0.5633], ["F", "2i", 0.2593, 0.7812, 0.2316], ["F", "2i", 0.4103, 0.0737, 0.2405]], "relaxed_in": "r²SCAN", "starting_structure": "a calculated one from the Materials Project"}, "ground_state": {"method": "r²SCAN", "program": "dft", "energy_above_hull_meV_per_atom": 0, "magnetic_order": "none"}, "notes_on_the_results": {"notes": ["The second strongest line, at 1039 cm⁻¹, is 88% as strong as the strongest, so a small error could make them change places.", "The Born charges, as means over directions and each element's atoms, are 1.13 for Na, 2.39 for B, 3.22 for S, −1.30 for O and −0.89 for F. A line's dipole needn't follow from the mean Born charges, since their principal values run from −2.53 to −0.81 for O and from −1.43 to −0.59 for F."]}, "run_times": {"this_property": ["r²SCAN DFPT Γ-point phonons, permittivity and Born charges with their ground state (22 atoms, 48 k-points, further k-points of its own for the field's response): 68 s on 16 vCPUs (Intel Xeon)."]}}